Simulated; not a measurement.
{"formula": "MgZnSe2", "space_group": "P-4m2", "property": "a dopant's or impurity's charge states, levels and formation energy", "of": {"defect": "interstitial Co"}, "series": ["Guests between the atoms in MgZnSe2 (P-4m2)", "Co between the atoms in different crystals"], "results": {"r²SCAN+rVV10": {"method": {"name": "r²SCAN+rVV10 supercell at one k-point, searched from several starting structures in PBEsol, corrected for its size, and set against HSE06's band edges, with the energies of the states that are stable or nearly so from a larger supercell of 96 atoms", "program": "VASP 6.6.1 for the supercells and the alignment of the band edges, and our DFT code for the host's permittivities, gap in HSE06 and competing phases, with our own scripts for the search, the relaxations and the size correction", "known_error": "As it's run here, against 10 measured levels of interstitials (all in Si or Ge), this method was 0.08 eV off on average, or 7% of the gap (18% at worst), where guessing mid-gap is 27% off. Any that it didn't find in the gap (2) count as at its edge. That passed our mark. The tests of the method as it's run here weren't blind: the calculation, and our rules for which values count, were refined after results on those cases had been seen, though nothing was fitted to them. Formation energies were checked only for 8 interstitial 3d metals in Si, and were 0.43 eV (16%) from measured ones on average, and mostly too low.", "formation_energies": "They are VASP's, all lowered by 0.05 eV, which is our DFT code's difference from it on single points at a charge of +1, each with its own elements. That is because VASP's PAW files here are lighter."}, "values": {"host_band_gap_in_HSE06_eV": 2.94, "stable_charges": [2, 1, 0], "transition_levels": [{"charges": "+2/+1", "above_valence_band_eV": 0.9, "below_conduction_band_eV": 2.04}, {"charges": "+1/0", "above_valence_band_eV": 2.69, "below_conduction_band_eV": 0.25}], "formation_energy_with_fermi_level_at_valence_band_top_eV": {"+3": 0.02, "+2": -0.67, "+1": 0.23, "0": 2.92, "-1": 6.17, "-2": 9.71}, "formation_energy_with_fermi_level_in_mid_gap_eV": 1.7, "growth_for_these_energies": {"favours_the_defect": "most", "chemical_potentials_from_elements_at_0_K_eV": {"Co": 0.0}, "in_equilibrium_with": ["elemental Co"]}, "unpaired_electrons": {"+2": 3, "+1": 2, "0": 1}, "capture_of_a_carrier": {"charge_before": 2, "captures": "electron", "zero_phonon_line_eV": 2.04, "relaxation_energy_eV": 0.7, "mean_phonon_energy_meV": 17, "huang_rhys_factor": 40.4, "classical_barrier_to_nonradiative_capture_eV": 0.65, "emission_peak_if_radiative_eV": 1.35, "emission_width_at_300_K_eV": 0.46}}, "bader_charges": {"method": "Bader's partition of r²SCAN+rVV10's density in our DFT code, on VASP's structures and spins, in units of e. They are usually much smaller than formal charges.", "by_the_cell's_charge": {"+2": {"guest": 0.78, "nearest_neighbours": [{"element": "Se", "count": 4, "mean_charge": -1.15, "in_the_perfect_crystal": -1.25}]}, "+1": {"guest": 0.46, "nearest_neighbours": [{"element": "Zn", "count": 2, "mean_charge": 0.82, "in_the_perfect_crystal": 0.85}, {"element": "Se", "count": 4, "mean_charge": -1.21, "in_the_perfect_crystal": -1.25}]}, "0": {"guest": 0.18, "nearest_neighbours": [{"element": "Zn", "count": 2, "mean_charge": 0.74, "in_the_perfect_crystal": 0.85}, {"element": "Se", "count": 3, "mean_charge": -1.23, "in_the_perfect_crystal": -1.25}]}}}, "second_code": {"method": "Our DFT code repeated the stable states in r²SCAN+rVV10 as single points on VASP's structures and spins, with its own PAW files and its own energies of the elements. It then searched each for a lower electronic state, with the spin free and the atoms held. The structures, the band edges, any change in a larger supercell and any hydrogen-like estimate are taken from the first calculation, so those aren't checked.", "levels_above_valence_band": {"(+2/+1)": {"VASP_eV": 0.9, "dft_eV": 0.91, "difference_as_percent_of_the_gap": 0.3}, "(+1/0)": {"VASP_eV": 2.69, "dft_eV": 2.73, "difference_as_percent_of_the_gap": 1.3}}, "formation_energy_from_the_elements_in_mid_gap": {"VASP_eV": 1.75, "dft_eV": 1.7, "difference_as_percent": -2.9}, "search_by_charge": {"+2": "It found no state more than 0.05 eV lower.", "+1": "It found no state more than 0.05 eV lower.", "0": "It found no state more than 0.05 eV lower."}}}, "HSE06": {"method": {"name": "HSE06 supercell at one k-point, with the atoms relaxed from where r²SCAN+rVV10 left them after a search in PBEsol, and also from where the other hybrid did, and corrected for its size, with r²SCAN+rVV10's changes of energy in a larger supercell of 96 atoms", "program": "Our DFT code, after the semilocal runs in VASP 6.6.1, with our own scripts for the search, the relaxations and the size correction", "known_error": "As it's run here, against 9 measured levels of interstitials (all in Si or Ge), this method was 0.13 eV off on average, or 12% of the gap (28% at worst), where guessing mid-gap is 26% off. Any that it didn't find in the gap (2) count as at its edge. That missed our pass mark, since it lacked over a fifth of the levels. It gave no value for 1 more. The tests of the method as it's run here weren't blind: the calculation, and our rules for which values count, were refined after results on those cases had been seen, though nothing was fitted to them."}, "values": {"host_band_gap_eV": 2.94, "stable_charges": [2, 1, 0], "further_charges_may_be_stable": true, "transition_levels": [{"charges": "+2/+1", "above_valence_band_eV": 1.03, "below_conduction_band_eV": 1.91}, {"charges": "+1/0", "above_valence_band_eV": null, "below_conduction_band_eV": null}], "capture_of_a_carrier": {"charge_before": 2, "captures": "electron", "zero_phonon_line_eV": 1.91, "relaxation_energy_eV": 0.4, "mean_phonon_energy_meV": 29, "huang_rhys_factor": 13.7, "classical_barrier_to_nonradiative_capture_eV": 1.45, "emission_peak_if_radiative_eV": 1.51, "emission_width_at_300_K_eV": 0.35}}}, "DD-RSH-CAM": {"method": {"name": "DD-RSH-CAM supercell at one k-point, with the atoms relaxed from where r²SCAN+rVV10 left them after a search in PBEsol, and also from where the other hybrid did, and corrected for its size, with r²SCAN+rVV10's changes of energy in a larger supercell of 96 atoms", "program": "Our DFT code, after the semilocal runs in VASP 6.6.1, with our own scripts for the search, the relaxations and the size correction", "known_error": "As it's run here, against 9 measured levels of interstitials (all in Si or Ge), this method was 0.23 eV off on average, or 20% of the gap (54% at worst), and mostly too high, where guessing mid-gap is 26% off. Any that it didn't find in the gap (2) count as at its edge. That missed our pass mark, since it lacked over a fifth of the levels. It gave no value for 1 more. The tests of the method as it's run here weren't blind: the calculation, and our rules for which values count, were refined after results on those cases had been seen, though nothing was fitted to them."}, "values": {"host_band_gap_eV": 3.75, "stable_charges": [2, 1, 0], "further_charges_may_be_stable": true, "transition_levels": [{"charges": "+2/+1", "above_valence_band_eV": 2.38, "below_conduction_band_eV": 1.37}, {"charges": "+1/0", "above_valence_band_eV": null, "below_conduction_band_eV": null}], "capture_of_a_carrier": {"charge_before": 1, "captures": "hole", "zero_phonon_line_eV": 2.38, "relaxation_energy_eV": 0.48, "mean_phonon_energy_meV": 30, "huang_rhys_factor": 16.1, "classical_barrier_to_nonradiative_capture_eV": 1.87, "emission_peak_if_radiative_eV": 1.9, "emission_width_at_300_K_eV": 0.39}}}}, "agreement": "The functionals r²SCAN+rVV10, HSE06 and DD-RSH-CAM agree that this defect can turn positive (a donor level), and that it is stable at a charge of +2, +1 and 0. A level counts here however deep it is, and needn't dope the crystal. Further charges may be stable in HSE06 and DD-RSH-CAM. The one level that can be compared is (+2/+1): r²SCAN+rVV10, HSE06 and DD-RSH-CAM put it 31%, 35% and 63% of the way up their gaps, and differ by 32% of the gap. Levels that aren't settled in HSE06 and DD-RSH-CAM are left out of this comparison, and may differ more. These results aren't independent: the hybrids start from r²SCAN+rVV10's structures and spins, or from each other's, and try no other charge, and r²SCAN+rVV10 takes HSE06's band edges.", "formation_energy_from_the_elements_in_mid_gap": {"about": "The guest comes from its element at 0 K, and any atom that it replaces returns to its own, so no compound limits their chemical potentials. The Fermi level is in the middle of HSE06's gap, and each method has its own lowest charge there. The elements have r²SCAN's structures and magnetic orders in each method, but for weak moments and moves worth under 0.05 eV, and any change that r²SCAN found in a larger supercell is added in each. Unless it's noted otherwise, the r²SCAN and rev-vdW-DF2 values are VASP's, shifted by our DFT code's difference from it on single points in r²SCAN. The HSE06 value comes from the same code and supercells as its levels, with no dispersion forces. The rev-vdW-DF2 value comes from single points in VASP on r²SCAN's structures and spins, at each charge within 0.5 eV of the lowest in r²SCAN. HSE06's and rev-vdW-DF2's formation energies haven't been checked against measurements.", "r²SCAN+rVV10": {"program": "VASP, shifted towards our DFT code", "charge": 1, "energy_eV": 1.7}, "HSE06": {"no_value": "It isn't settled in this method."}, "rev-vdW-DF2": {"program": "VASP, shifted towards our DFT code", "charge": 1, "energy_eV": 2.23}, "agreement": {"on_the_sign": "they agree", "spread_eV": 0.53, "spread_as_percent_of_the_mean_size": 27}}, "explaining_quantities": {"about": "These are for the first supercell, and the charges that came out stable, except those whose energy is only an estimate. Each functional relaxes from the last one's structure, and stops once it's predicted to gain under 8 meV more (16 in r²SCAN, after its first step), so distances may be a few hundredths of an Å off its own minimum, or still the last one's. One k-point can split bonds that should be equal, by as much as 6% for a soft centre in a narrow gap, and so a splitting of that size doesn't show a real distortion. A guest's move off its site may be false too. Orbitals are Kohn–Sham ones at the supercell's one k-point, which misses the band edges, and count from that functional's own valence-band top with no correction for the cell's charge, so they aren't transition levels. The nearest atoms needn't all be bonded.", "host_band_edges_on_r²SCAN+rVV10's_structure_with_the_mean_potentials_aligned": {"r²SCAN+rVV10": {"valence_band_top_eV": 0.0, "conduction_band_bottom_eV": 2.42}, "HSE06": {"valence_band_top_eV": -0.35, "conduction_band_bottom_eV": 2.6}}, "host_static_permittivity_in_r²SCAN_principal_values": [7.8, 8.1, 8.1], "r²SCAN+rVV10": {"moments_and_shares": "within VASP's atomic spheres", "by_charge": {"+2": {"nearest_atoms_Å": {"Se": [2.42, 2.42, 2.42, 2.43]}, "largest_move_of_a_host_atom_Å": 0.19, "the_cell's_moment_μB": 3, "moment_on_the_guest_μB": 2.37, "highest_filled_orbital": {"eV": -0.27, "percent_on_the_guest": 23}, "lowest_empty_orbital": {"eV": 1.28, "percent_on_the_guest": 84}}, "+1": {"nearest_atoms_Å": {"Se": [2.29, 2.55, 2.55, 2.65], "Zn": [2.67, 2.68]}, "largest_move_of_a_host_atom_Å": 0.25, "the_cell's_moment_μB": 2, "moment_on_the_guest_μB": 1.84, "highest_filled_orbital": {"eV": 0.87, "percent_on_the_guest": 80}, "lowest_empty_orbital": {"eV": 2.78, "percent_on_the_guest": 83}}, "0": {"nearest_atoms_Å": {"Se": [2.3, 2.41, 2.55], "Zn": [2.4, 2.5]}, "largest_move_of_a_host_atom_Å": 0.27, "the_cell's_moment_μB": 1, "moment_on_the_guest_μB": 1.26, "highest_filled_orbital": {"eV": 2.2, "percent_on_the_guest": 76}, "lowest_empty_orbital": {"eV": 3.26, "percent_on_the_guest": 81}}}}, "HSE06": {"moments_and_shares": "Hirshfeld's and Voronoi's, in our DFT code", "by_charge": {"+2": {"nearest_atoms_Å": {"Se": [2.43, 2.43, 2.43, 2.44]}, "largest_move_of_a_host_atom_Å": 0.2, "the_cell's_moment_μB": 3, "moment_on_the_guest_μB": 2.53, "highest_filled_orbital": {"eV": -0.34, "percent_on_the_guest": 0}, "lowest_empty_orbital": {"eV": 2.49, "percent_on_the_guest": 70}}, "+1": {"nearest_atoms_Å": {"Se": [2.33, 2.53, 2.53, 2.64], "Zn": [2.78, 2.78]}, "largest_move_of_a_host_atom_Å": 0.19, "the_cell's_moment_μB": 2, "moment_on_the_guest_μB": 1.87, "highest_filled_orbital": {"eV": 0.66, "percent_on_the_guest": 63}, "lowest_empty_orbital": {"eV": 3.83, "percent_on_the_guest": 6}}}}, "DD-RSH-CAM": {"moments_and_shares": "Hirshfeld's and Voronoi's, in our DFT code", "by_charge": {"+2": {"nearest_atoms_Å": {"Se": [2.47, 2.47, 2.47, 2.47], "Zn": [3.07, 3.07]}, "largest_move_of_a_host_atom_Å": 0.2, "the_cell's_moment_μB": 3, "moment_on_the_guest_μB": 2.78, "highest_filled_orbital": {"eV": -0.36, "percent_on_the_guest": 0}, "lowest_empty_orbital": {"eV": 4.38, "percent_on_the_guest": 35}}, "+1": {"nearest_atoms_Å": {"Se": [2.41, 2.52, 2.52, 2.57], "Zn": [2.9, 2.91], "Mg": [2.99, 3.01]}, "largest_move_of_a_host_atom_Å": 0.13, "the_cell's_moment_μB": 2, "moment_on_the_guest_μB": 1.94, "highest_filled_orbital": {"eV": 0.41, "percent_on_the_guest": 56}, "lowest_empty_orbital": {"eV": 4.67, "percent_on_the_guest": 2}}}}}, "structure": {"host": {"relaxed_in": "r²SCAN+rVV10", "relaxed_by": "our DFT code", "cell": {"a": 4.081, "c": 5.816}, "sites": [["Mg", "1a", 0, 0, 0], ["Zn", "1c", 0.5, 0.5, 0.5], ["Se", "2g", 0, 0.5, 0.2628]], "starting_structure": "an ordered model of a disordered alloy, made by putting other elements into a structure from the Materials Project or the Crystallography Open Database and relaxing it with the learned potential PET-OMat"}, "defect_in_r²SCAN+rVV10": {"supercell_vectors_Å": [[-4.081, -8.161, -5.816], [4.081, -8.161, 5.816], [-8.161, 4.081, 5.816]], "the_16_nearest_atoms_from_the_guest_by_charge_Å": {"+2": [["Se", -0.03, 2.01, -1.34], ["Se", 1.99, 0.0, 1.37], ["Se", -0.03, -2.01, -1.35], ["Se", -2.02, 0.0, 1.34], ["Zn", 2.14, -2.17, 0.01], ["Zn", 2.13, 2.18, 0.01], ["Mg", -0.05, 0.0, -3.07], ["Mg", -0.03, 0.01, 3.07], ["Zn", -2.2, -2.17, 0.0], ["Zn", -2.21, 2.17, 0.0], ["Se", 4.07, 2.06, -1.39], ["Se", 4.09, -2.03, -1.39], ["Se", 2.0, -4.13, 1.4], ["Se", 2.01, 4.13, 1.42], ["Se", -2.08, 4.11, 1.41], ["Se", -2.1, -4.1, 1.41]], "+1": [["Se", 1.77, -0.01, 1.46], ["Se", -0.47, 2.03, -1.46], ["Se", -0.46, -2.02, -1.48], ["Se", -2.36, 0.0, 1.2], ["Zn", 1.65, 2.1, -0.05], ["Zn", 1.67, -2.09, -0.08], ["Mg", -0.4, -0.01, 2.92], ["Mg", -0.46, 0.01, -3.07], ["Zn", -2.57, -2.12, -0.13], ["Zn", -2.58, 2.12, -0.12], ["Se", 3.64, 2.05, -1.44], ["Se", 3.68, -2.04, -1.47], ["Se", 1.63, -4.09, 1.31], ["Se", 1.63, 4.09, 1.35], ["Mg", 3.64, 0.01, -2.97], ["Se", 1.61, 0.0, -4.51]], "0": [["Se", 1.38, -0.14, 1.84], ["Zn", 1.47, 1.89, 0.14], ["Se", -0.85, 1.9, -1.22], ["Zn", 1.37, -2.08, 0.2], ["Se", -0.77, -2.11, -1.21], ["Mg", -0.76, -0.11, -2.79], ["Se", -2.76, -0.12, 1.56], ["Mg", -0.77, -0.13, 3.17], ["Zn", -2.86, 1.94, 0.18], ["Zn", -2.8, -2.17, 0.18], ["Se", 3.48, 1.97, -1.22], ["Se", 3.4, -2.15, -1.17], ["Mg", 3.33, -0.1, -2.68], ["Se", 1.34, 3.93, 1.55], ["Se", 1.32, -0.13, -4.24], ["Se", 1.33, -4.16, 1.55]]}}}, "notes": {"on all the methods": ["Charges from +4 to −3 were calculated, in a supercell of 48 atoms whose images lie 10.8 Å apart. There, at one mean-value k-point, away from Γ, VASP relaxed 176 defect structures with PBEsol, and then, with r²SCAN+rVV10, the best at each charge that the defect held. A relaxation stops, often at its first step in the second functional, once it is predicted to gain under 4 meV more in the first or 8 meV in the second (16 after its first step), and that gain is counted. One that runs out of steps may have up to 50 meV left. The size correction (after Kumagai and Oba) uses a static permittivity of 7.8 to 8.1 by axis. Of the structures in PBEsol, 96 began from random places, at charges of +2, +1, 0 and −1, and five of these came to no usable end. An earlier best structure at each such charge was also relaxed further in PBEsol, towards a tolerance of 0.2 meV. Where PBEsol left other forms near the best there, the lowest few were relaxed in r²SCAN+rVV10 too. Last, 19 in PBEsol began from the best structure of a nearby charge. That stage found no clearly lower state that is counted. Since the first supercell's size can decide between close structures, five more of them, at charges of +1 and 0, were relaxed in r²SCAN+rVV10 in a larger one too. No clearly lower state came of that.", "Only its likeliest places and some random ones were calculated, so a lower one may have been missed.", "A guest that takes a host atom's site, and leaves that atom between the others, can count as this defect too, but the search often misses such forms. The values aren't compared with those of the two as separate defects, which may cost less.", "Only the nearest neighbours are listed, so longer bonds may be left out.", "Every value leaves out spin–orbit coupling, which in r²SCAN+rVV10 narrows the host's gap by 0.12 eV (5%).", "The host was relaxed with its symmetry kept. On a coarser k-mesh that both codes took, VASP's gap with the supercell's PAW files differs from our DFT code's in HSE06 by −0.015 eV (−0.5%), and in DD-RSH-CAM by −0.023 eV (−0.6%).", "DD-RSH-CAM's share of exact exchange comes from the electronic permittivity in r²SCAN, and wasn't made self-consistent. Fitted to the screening in the random-phase approximation on r²SCAN's bands, its inverse range is 1.19 Å⁻¹.", "The search can still miss a lower structure. In 91 settled defects of a random sample, twelve further random starting structures at each charge that they held lowered the least energy at some Fermi level by over 0.1 eV in 11, in r²SCAN's first supercell. The median of those falls was 0.4 eV (17% of the gap), and the largest 1.9 eV. Counting unstable charges too, 27 of 424 states fell by over 0.1 eV. This record's search had one more round than was tested there, and how often that still misses a structure wasn't measured.", "To scale any error here, 0.1 eV is 3.4% of this crystal's gap in HSE06. The tests and other runs of ours that the methods' notes cite mostly used earlier builds of the programs."], "on r²SCAN+rVV10": ["Aligned by the mean electrostatic potential, HSE06's valence-band top lies 0.35 eV below r²SCAN+rVV10's, and its conduction-band bottom 0.18 eV above r²SCAN+rVV10's, whose gap is 2.42 eV with the supercell's settings. Unless it is said below, a deep level stays put while those edges move, so its depth changes by that edge's shift.", "With r²SCAN+rVV10, VASP also relaxed the states that are stable or nearly so in a larger supercell, of 96 atoms whose images lie 14.2 Å apart, and corrected them likewise. That changed their energies by −0.03 eV at +2, −0.01 eV at +1 and +0.02 eV at 0. The results include those changes, while the structures and the relaxation that follows a capture are the first cell's. Any other charge takes the change of the nearest one that was repeated. Counting from the valence-band top, the first cell alone gave (+2/+1) at 0.88 eV; (+1/0) at 2.66 eV.", "No negative state was found to be stable in the gap (though the crossing (0/−1) lies only 0.32 eV inside the conduction band).", "At a charge of +2, with three unpaired electrons and 88% of the atoms' spin on one Co, it has 4 Se at 2.42 Å. At a charge of +1, with two unpaired electrons and 96% of the atoms' spin on one Co, it has 4 Se at 2.29 to 2.65 Å and 2 Zn at 2.67 Å. At a charge of 0, with one unpaired electron and 90% of the atoms' spin on one Co, it has 3 Se at 2.30 to 2.55 Å and 2 Zn at 2.40 to 2.50 Å.", "At a charge of +2 the defect can capture an electron from the conduction-band bottom, which frees 2.04 eV. The atoms then move, by 4.6 amu^½ Å in mass-weighted distance, and give 0.70 eV to phonons, so the emission peaks at 1.35 eV. Of that relaxation, 0.12 eV is the correction for the cell's size, mostly for the ions' polarisation beyond it. The motion and its forces are only those within the cell. By the forces that set off that motion, the phonons' mean energy is 17 meV, and so the Huang–Rhys factor is 40. That makes the band 0.26 eV wide at half its height in the cold, and 0.46 eV at 300 K. The two states' parabolas cross 0.65 eV up, which is the classical barrier to capture without light. Any error in HSE06's gap passes into these energies. Stiff modes rule the phonons' mean energy, so the Huang–Rhys factor is a lower bound. This isn't the light of a transition within Co's own d or f shells, which wasn't calculated. In our tests of an earlier version of this method in GaN, emission peaks were 0.15 to 0.9 eV too low, or 4 to 26% of its gap.", "Where Co has a partly filled d or f shell, its levels are less sure, since r²SCAN misplaces such a shell.", "With the Fermi level at the valence-band top, the formation energy is 1.03 eV at a charge of +4 and 14.30 eV at −3. By these runs those charges are never stable, and in a larger cell the defect may not keep them.", "With the Fermi level less than 0.34 eV above the valence-band top its energy is below zero, so it would form until it had pushed the Fermi level back.", "The size correction reaches 2.1 eV in the first supercell, so the energy at a charge of +3 is less sure. HSE06 often makes so wide a gap too narrow, by a few tenths of an eV or, in the widest, by over 2 eV, so levels may lie further from one edge or both than is given, and one just inside the true gap may be missed. The edges' error also passes into the formation energies of charged states, and of those with a shallow or localised carrier.", "The chemical potentials rest on energies at 0 K in r²SCAN+rVV10, by our DFT code, of the elements, the host and any competing phases, each relaxed within its symmetry and searched for lower magnetic states in small cells. Those phases were picked from lists of known and predicted crystals by earlier calculations and learned potentials' estimates, so one may have been missed. Unmeasured cells that seem to be only the host with a little of the guest weren't counted."], "on HSE06": ["Our DFT code then relaxed the perfect cell and eleven of the defect's structures in HSE06, on the same lattice but without dispersion forces. The perfect cell's atoms moved by up to 0.01 Å, which gained 0.00 eV, and the defect's structures were given the same moves beforehand. The valence-band top and the gap of 2.94 eV are HSE06's by our DFT code for the crystal's own cell, whose atoms were relaxed likewise, but on a k-mesh and with its symmetry kept. That hardly changed the gap.", "At each structure's end our DFT code searched for a lower electronic state, with the net spin free. The atoms were held in that search, so it can miss a state that is lower only once they have moved. At a charge of −3 the state that counts is that search's, with opposed moments and no net spin, and lies 0.08 eV below the state with no net spin from which the search began, which is part of its gain on relaxing.", "At a charge of +1 the defect was also relaxed from the structure and spin that it has in DD-RSH-CAM, which gave no clearly lower state that it holds tightly. At a charge of 0 the defect was also relaxed from the structure and spin that it has in DD-RSH-CAM, which gave no clearly lower state that it holds tightly.", "With r²SCAN+rVV10, VASP also relaxed the states that are stable or nearly so in a larger supercell, of 96 atoms whose images lie 14.2 Å apart, and corrected them likewise. That changed their energies by −0.03 eV at +2, −0.01 eV at +1 and +0.02 eV at 0. HSE06 wasn't run in that cell, and its energies at those charges are given the same changes. Any other charge takes the change of the nearest one that was repeated.", "As the Fermi level rises through the gap, the defect's charge goes from +2 to +1, then 0. (+2/+1) lies 1.03 eV above the valence-band top and 1.91 eV below the conduction-band bottom. (+1/0) isn't settled: at a charge of 0, a further electron may well be held like the one before it, but this method can't show by how much. It isn't known whether the defect can turn negative.", "Counting from the valence-band top, the study from r²SCAN+rVV10's energies, in the same gap, has (+2/+1) at 0.90 eV; (+1/0) at 2.69 eV.", "At a charge of +2, with three unpaired electrons and 84% of the atoms' spin on one Co, it has 4 Se at 2.43 Å. At a charge of +1, with two unpaired electrons and 93% of the atoms' spin on one Co, it has 4 Se at 2.33 to 2.64 Å and 2 Zn at 2.78 Å.", "In HSE06 some of the charge is in a band at a charge of +4, so that state is left out.", "The defect's own relaxation in HSE06 gained 0.02 eV at +3, 0.00 eV at +2, 0.04 eV at +1, 0.07 eV at 0, 0.02 eV at −1, 0.04 eV at −2 and 0.14 eV at −3.", "At a charge of +2 the defect can capture an electron from the conduction-band bottom, which frees 1.91 eV. The atoms then move, by 3.5 amu^½ Å in mass-weighted distance, and give 0.40 eV to phonons, so the emission peaks at 1.51 eV. Of that relaxation, 0.12 eV is the correction for the cell's size, mostly for the ions' polarisation beyond it. The motion and its forces are only those within the cell. By the forces that set off that motion, the phonons' mean energy is 29 meV, and so the Huang–Rhys factor is 14. That makes the band 0.25 eV wide at half its height in the cold, and 0.35 eV at 300 K. The two states' parabolas cross 1.4 eV up, which is the classical barrier to capture without light. Any error in HSE06's gap passes into these energies. Stiff modes rule the phonons' mean energy, so the Huang–Rhys factor is a lower bound. This isn't the light of a transition within Co's own d or f shells, which wasn't calculated. This hybrid's light, as it's calculated here, wasn't checked against measurement.", "Where Co has a partly filled d or f shell, its levels are less sure, since its starting structures and spins come from semilocal functionals, and a hybrid too can misplace such a shell.", "These further numbers aren't settled. By HSE06's own states, at +4, +3, +2, +1, 0, −1, −2 and −3, (+1/0) lies 0.13 eV inside the conduction band.", "HSE06 often makes so wide a gap too narrow, by a few tenths of an eV or, in the widest, by over 2 eV, so levels may lie further from one edge or both than is given, and one just inside the true gap may be missed."], "on DD-RSH-CAM": ["Our DFT code then relaxed the perfect cell and twelve of the defect's structures in DD-RSH-CAM, on the same lattice but without dispersion forces. The perfect cell's atoms moved by up to 0.02 Å, which gained 0.04 eV, and the defect's structures were given the same moves beforehand. The valence-band top and the gap of 3.75 eV are DD-RSH-CAM's by our DFT code for the crystal's own cell, whose atoms were relaxed likewise, but on a k-mesh and with its symmetry kept. That widened the gap by 0.01 eV. DD-RSH-CAM's share of exact exchange falls from 100% at short range to 19% at long range, which is the inverse of the crystal's electronic permittivity, and is half way between at 0.4 Å.", "At each structure's end our DFT code searched for a lower electronic state, with the net spin free. The atoms were held in that search, so it can miss a state that is lower only once they have moved. At a charge of −3 the state that counts is that search's, with two unpaired electrons, and lies 1.88 eV below the state with no net spin from which the search began, which is part of its gain on relaxing.", "At a charge of +1 the defect was also relaxed from the structure and spin that it has in HSE06, which gave no clearly lower state that it holds tightly. At a charge of 0 the defect was also relaxed from the structure and spin that it has in HSE06, which gave no clearly lower state that it holds tightly.", "With r²SCAN+rVV10, VASP also relaxed the states that are stable or nearly so in a larger supercell, of 96 atoms whose images lie 14.2 Å apart, and corrected them likewise. That changed their energies by −0.03 eV at +2, −0.01 eV at +1 and +0.02 eV at 0. DD-RSH-CAM wasn't run in that cell, and its energies at those charges are given the same changes. Any other charge takes the change of the nearest one that was repeated.", "As the Fermi level rises through the gap, the defect's charge goes from +2 to +1, then 0. (+2/+1) lies 2.38 eV above the valence-band top and 1.37 eV below the conduction-band bottom. (+1/0) isn't settled: at a charge of 0, a further electron may well be held like the one before it, but this method can't show by how much. It isn't known whether the defect can turn negative.", "Counting from the valence-band top, the study from r²SCAN+rVV10's energies, in HSE06's gap of 2.9 eV, has (+2/+1) at 0.90 eV; (+1/0) at 2.69 eV. That puts (+2/+1) 2.04 eV and (+1/0) 0.25 eV below HSE06's conduction-band bottom.", "At a charge of +2, with three unpaired electrons and 93% of the atoms' spin on one Co, it has 4 Se at 2.47 Å. At a charge of +1, with two unpaired electrons and 97% of the atoms' spin on one Co, it has 4 Se at 2.41 to 2.57 Å and 2 Zn at 2.91 Å.", "In DD-RSH-CAM some of the charge is in a band at a charge of +4 and +3, so those are left out.", "The defect's own relaxation in DD-RSH-CAM gained 0.03 eV at +2, 0.11 eV at +1, 0.26 eV at 0, 0.11 eV at −1, 0.30 eV at −2 and 2.37 eV at −3.", "At a charge of +1 the defect can capture a hole from the valence-band top, which frees 2.38 eV. The atoms then move, by 2.4 amu^½ Å in mass-weighted distance, and give 0.48 eV to phonons, so the emission peaks at 1.90 eV. Of that relaxation, 0.16 eV is the correction for the cell's size, mostly for the ions' polarisation beyond it. The motion and its forces are only those within the cell. By the forces that set off that motion, the phonons' mean energy is 30 meV, and so the Huang–Rhys factor is 16. That makes the band 0.28 eV wide at half its height in the cold, and 0.39 eV at 300 K. The two states' parabolas cross 1.9 eV up, which is the classical barrier to capture without light. Any error in DD-RSH-CAM's gap passes into these energies. Stiff modes rule the phonons' mean energy, so the Huang–Rhys factor is a lower bound. This isn't the light of a transition within Co's own d or f shells, which wasn't calculated. This hybrid's light, as it's calculated here, wasn't checked against measurement.", "Where Co has a partly filled d or f shell, its levels are less sure, since its starting structures and spins come from semilocal functionals, and a hybrid too can misplace such a shell.", "These further numbers aren't settled. By DD-RSH-CAM's own states, at +4, +3, +2, +1, 0, −1, −2 and −3, (+1/0) lies 0.21 eV inside the conduction band."]}, "run_times": ["HSE06 single point, with a search for lower states, in our DFT code, 2 runs (48 to 49 atoms): 342 to 1,703 s each on 8 vCPUs (AMD EPYC, Intel Xeon).", "HSE06 relaxation, with a search for lower states, in our DFT code, 12 runs (48 to 49 atoms): 229 to 4,233 s each on 8 vCPUs (AMD EPYC, Intel Xeon).", "HSE06 band edges of the host in our DFT code, 2 runs (4 atoms): 8 s each on 16 vCPUs (AMD EPYC).", "HSE06 relaxation of the host's own cell in our DFT code (4 atoms): 27 s on 8 vCPUs (Intel Xeon).", "DD-RSH-CAM single point, with a search for lower states, in our DFT code, 2 runs (48 to 49 atoms): 357 to 734 s each on 8 vCPUs (AMD EPYC).", "DD-RSH-CAM relaxation, with a search for lower states, in our DFT code, 14 runs (48 to 49 atoms): 247 to 8,231 s each on 8 vCPUs (AMD EPYC, Intel Xeon).", "DD-RSH-CAM band edges of the host in our DFT code, 2 runs (4 atoms): 10 to 22 s each on 16 vCPUs (AMD EPYC, Intel Xeon).", "DD-RSH-CAM relaxation of the host's own cell in our DFT code (4 atoms): 16 s on 8 vCPUs (Intel Xeon).", "HSE06 single point of a reference in our DFT code (2 atoms): 239 s on 8 vCPUs (AMD EPYC).", "r²SCAN+rVV10 single point, with a search for lower states, in our DFT code, 4 runs (48 to 49 atoms): 41 to 210 s each on 8 vCPUs (AMD EPYC).", "r²SCAN+rVV10 single point of a reference in our DFT code (2 atoms): 22 s on 8 vCPUs (AMD EPYC)."]}